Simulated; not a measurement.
{"formula": "Pt3Ga", "space_group": "I4/mcm", "property": "relaxed structure and formation energy", "method": {"name": "r²SCAN", "program": "our DFT code", "known_error": "On alloys and other crystals with few anions or none in our tests, it missed measured formation enthalpies by 0.05 eV per atom and volumes by 1.5% on average."}, "notes": ["A learned potential took the relaxation's first steps, and DFT finished it. No distortion of lower symmetry was looked for, except any that an order of spins or orbitals brings, so the crystal may be unstable against one.", "The values with spin–orbit coupling rest on a further run, with no atom moved. All the others leave it out. In our tests on six compounds, our DFT code and VASP differed by 0.01 eV per atom on average in the coupling's effect on the formation energy.", "The hull is built from a list of measured and predicted phases of these elements, in the same method. Most of those were relaxed by a learned potential and then loosely by DFT, which in a few left the potential's cell as it was.", "In our tests the cohesive energies of 22 transition metals missed by 0.4 eV per atom on average, and a compound carries its elements' errors in proportion.", "The states at the Fermi level are averaged over about 0.1 eV.", "A label such as Pt1 counts that element's sites, in the structure's order.", "The formation energy is relative to fcc Pt and α-Ga."], "values": {"formation_energy_eV_per_atom": -0.477, "energy_above_hull_meV_per_atom": 0, "cohesive_energy_eV_per_atom": 5.45, "band_gap_eV": 0.0, "states_at_fermi_level_per_eV_per_atom": 0.53, "unenhanced_sommerfeld_coefficient_mJ_per_K2_per_mol_of_atoms": 1.26, "density_g_per_cm3": 18.16, "volume_Å3_per_atom": 14.97, "magnetic_order": "none", "formation_energy_with_spin_orbit_eV_per_atom": -0.444, "band_gap_with_spin_orbit_eV": 0.0, "states_at_fermi_level_with_spin_orbit_per_eV_per_atom": 0.56, "dimensions_of_bonding": 3, "is_polar": false, "nearest_neighbours_Å": {"Pt–Ga": 2.55}, "neighbours": {"Pt1": "4 Ga at 2.75 Å and 8 Pt at 2.80 Å [distorted cuboctahedron]", "Pt2": "4 Ga (2 at 2.55 and 2 at 3.03 Å) and 8 Pt (4 at 2.79 and 4 at 2.80 Å)", "Ga": "12 Pt (4 at 2.55, 4 at 2.75 and 4 at 3.03 Å) [distorted cuboctahedron]"}, "shortest_distances_of_other_pairs_Å": {"Ga–Ga": 3.88}, "lowest_mixture_of_other_formulas": [{"formula": "Pt5Ga2", "space_group": "Pnma", "share_of_atoms": 0.795, "formation_energy_eV_per_atom": -0.501, "structure_is_by_analogy": true}, {"formula": "Pt8Ga", "space_group": "I4/mmm", "share_of_atoms": 0.204, "formation_energy_eV_per_atom": -0.205, "structure_is_from": "OQMD"}], "energy_above_that_mixture_meV_per_atom": -36}, "measured": ["Measured at an unlisted temperature, in space group P4/mbm: a = 5.472 Å and c = 7.886 Å (Chattopadhyay and Schubert, Journal of the Less-Common Metals 41, 19, 1975; COD 1523390). The relaxed volume is 1.5% larger. The relaxed crystal is more symmetric than the measured one: its cell's shape differs by strains of up to 0.2%, and its atoms are displaced by up to 0.19 Å. The measured crystal has twice as many atoms in its primitive cell.", "Measured on GaPt3 (Pm-3m): formation enthalpy -165 kJ/mol (powder, direct synthesis calorimetry at 1373 K).", "Measured on GaPt3 (P4/mbm): volume 14.76 Å³/atom (diffraction)."], "structure": {"cell": {"a": 5.494, "c": 7.938}, "sites": [["Pt", "4a", 0, 0, 0.25], ["Pt", "8h", 0.206, 0.706, 0], ["Ga", "4b", 0, 0.5, 0.25]], "relaxed_in": "r²SCAN", "before_relaxation": {"source": "a calculated one from the Materials Project", "space_group": "I4/mcm", "cell": {"a": 5.501, "c": 7.934}, "sites": [["Pt", "4a", 0, 0, 0.25], ["Pt", "8h", 0.2068, 0.7068, 0], ["Ga", "4b", 0, 0.5, 0.25]]}}, "notes_on_the_results": {"notes": ["Another structure of this formula, a measured one (COD 1523390) in space group P4/mbm, lies 3 meV per atom below the crystal, which counts as a tie, and has nearly the same volume.", "The relaxed crystal is itself among the listed phases, one from the Materials Project, and the Materials Project or the COD lists a sample in its space group.", "No lower state came from starting with parallel spins."]}, "run_times": {"relaxation_and_ground_state": ["The learned potential PET-MAD, first guess at the structure, which DFT may not use (8 atoms): 12 s on 4 vCPUs (Intel Xeon).", "Our DFT code, r²SCAN single point, 5 runs (8 atoms): from 4 s (7×7×7 k-mesh, light settings) to 22 s (7×7×7 k-mesh, spin-polarised, light settings) on 4 vCPUs (AMD EPYC), summing to 52 s.", "Our DFT code, r²SCAN relaxation (8 atoms, 7×7×7 k-mesh, 5 steps): 22 s on 4 vCPUs (AMD EPYC).", "Our DFT code, r²SCAN single point with band energies (8 atoms, 7×7×7 k-mesh, bands at 163 k-points): 18 s on 4 vCPUs (AMD EPYC).", "Our DFT code, r²SCAN single point with density of states (8 atoms, 6×6×6 k-mesh, 12×12×12 k-mesh for the density of states): 22 s on 4 vCPUs (AMD EPYC).", "Our DFT code, r²SCAN+SOC single point with density of states (8 atoms, 6×6×6 k-mesh, 12×12×12 k-mesh for the density of states): 34 s on 16 vCPUs (AMD EPYC).", "Together these used 17 vCPU-minutes."]}}